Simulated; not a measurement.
{"formula": "CaNi6Sn6", "space_group": "Immm", "property": "Mössbauer parameters", "of": {"nucleus": "119Sn"}, "method": {"name": "r²SCAN", "program": "dft", "known_error": "In our tests its isomer shifts missed 27 measured ones by 0.12 mm/s on average, and its splittings were typically a quarter off, and too large for tin(II)."}, "notes": ["The parameters are for atoms at rest. Velocities are for the γ ray of 23.87 keV. The splitting has the sign of eQVzz, for the excited level's tabulated quadrupole moment Q of −132 mb (Stone, IAEA, INDC(NDS)-0833, 2021). A site's number counts its element's sites in the structure's order.", "The isomer shift is against CaSnO₃ or SnO₂, from the density at the nucleus by a straight line that is fitted to the measured shifts of 27 sites. How well it ranks similar crystals hasn't been tested.", "Spin–orbit coupling is left out, which can move the gradients at and beside Sn. In our tests it moved some heavy elements' by next to nothing, and Bi's in Bi₂Se₃ by over half."], "structure": {"cell": {"a": 5.39, "b": 8.594, "c": 9.288}, "sites": [["Ca", "2a", 0, 0, 0], ["Ni", "4h", 0, 0.2492, 0.5], ["Ni", "8k", 0.25, 0.25, 0.25], ["Sn", "4g", 0, 0.3358, 0], ["Sn", "4i", 0, 0, 0.3358], ["Sn", "4j", 0.5, 0, 0.1689]], "relaxed_in": "r²SCAN", "starting_structure": "a calculated one from the Alexandria database"}, "values": {"sites": {"Sn1": {"isomer_shift_mm_per_s": 1.89, "quadrupole_splitting_mm_per_s": 0.92, "Vzz_1e21_V_per_m2": -11.1, "asymmetry": 0.09, "Vzz_axis": "along b (along its bonds to Ca and Sn)"}, "Sn2": {"isomer_shift_mm_per_s": 1.71, "quadrupole_splitting_mm_per_s": 1.66, "Vzz_1e21_V_per_m2": -18.9, "asymmetry": 0.6, "Vzz_axis": "along b"}, "Sn3": {"isomer_shift_mm_per_s": 1.66, "quadrupole_splitting_mm_per_s": 1.47, "Vzz_1e21_V_per_m2": -16.2, "asymmetry": 0.78, "Vzz_axis": "along b"}}, "mean_isomer_shift_mm_per_s": 1.75}, "ground_state": {"method": "r²SCAN", "program": "dft", "energy_above_hull_meV_per_atom": 73, "magnetic_order": "none"}, "notes_on_the_results": {"notes": ["By Löwdin's projections, Sn1's valence shell holds 1.46 s and 2.89 p electrons, of which the p orbital along the axis of Vzz holds 0.99 electrons, and the two across it 0.95 each on average; Sn2's valence shell holds 1.43 s and 2.87 p electrons, of which the p orbital along the axis of Vzz holds 1.14 electrons, and the two across it 0.87 each on average; Sn3's valence shell holds 1.40 s and 2.97 p electrons, of which the p orbital along the axis of Vzz holds 1.15 electrons, and the two across it 0.91 each on average. These counts move charge from anions to cations, so they compare only between sites with like neighbours, and to about 0.03 electron. In our tests such counts followed large changes of a gradient, but not always those of about 10%. In a few test crystals an s electron was worth about +3.6 mm/s of shift, and a p electron −0.4."]}, "run_times": {"this_property": ["r²SCAN single point with electric field gradients, 2 runs (13 atoms): 18 s (500 k-points) and 50 s (1,008 k-points) on 16 vCPUs (Intel Xeon).", "r²SCAN single point (13 atoms, 500 k-points): 13 s on 16 vCPUs (AMD EPYC).", "Together these used 22 vCPU-minutes."]}}